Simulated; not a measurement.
{"formula": "TiMnRh2", "space_group": "P4/mmm", "property": "optical response and colour of a metal", "method": {"name": "r²SCAN", "program": "dft", "known_error": "In our tests on 21 metals, its reflectance near 633 nm missed the measured one by 4 percentage points in the median, but by 19 to 28 in copper, TiN and AuAl₂, and in an earlier test by 38 in VN."}, "notes": ["The spectrum is that of independent particles, without local fields or spin–orbit coupling. The free electrons' damping isn't calculated, but taken as 0.1 eV. The transitions between bands are smeared by 0.1 eV, and their lifetimes, which would smooth peaks and dips, are left out.", "A reflectance is a flat surface's at normal incidence, and the colour is that of its mirror reflection in daylight. They and ε are means over polarisations. The film is free-standing and has that mean ε, and the sunlight is AM1.5G. The sphere is far smaller than the wavelength, and a value for a range is a mean over photon energy. The dip is the lowest clear local minimum from 390 to 750 nm, and its place is only rough.", "These are the figures of the magnetic order that is given, and can change much with that order. The plasma energy and colour can be far off if the moments are false.", "The lowest plasmon is taken as the first energy at which ε₁ rises through zero with an ε₂ under 2, or under 5 if that zero is sharp. The strongest peak of energy loss can lie far higher. Over 8 eV ε₁ often grazes zero, so the plasmon can be many eV wide, and another zero could have counted. Its energy hasn't been tested against measurement.", "The remaining notes are on the crystal's structure and ground state.", "r²SCAN can give a metal moments that are too large, or that the real one lacks, and can choose the wrong order."], "caution": "The crystal's structure or ground state is in some doubt; see the notes after the results.", "values": {"unscreened_plasma_energy_of_free_electrons_eV": 2.28, "least_unscreened_plasma_energy_over_polarisations_eV": 1.89, "polarisation_of_plasmon_and_onset": "across c", "lowest_plasmon_eV": 9.93, "interband_onset_eV": null, "reflectance_percent": {"450 nm": 54, "550 nm": 50, "633 nm": 53, "650 nm": 53}, "permittivity_at_633_nm": {"ε1": 6.9, "ε2": 23}, "dip_in_reflectance": {"wavelength_nm": 560, "reflectance_percent": 50}, "interband_ε2": {"0.5 eV": 32, "0.75 eV": 36, "1 eV": 54, "1.25 eV": 42, "1.5 eV": 30, "2 eV": 23, "3 eV": 25, "5 eV": 11}, "colour_CIELAB": {"L*": 77, "a*": 1, "b*": -2, "C*": 3}, "sunlight_absorbed_by_an_opaque_piece_percent": 43, "daylight_through_a_10_nm_film_percent": 19, "width_of_hyperbolic_range_eV": 0.0, "absorption_of_a_small_sphere_in_water_um2_per_um3": {"400 to 700 nm": 9.1, "700 to 1350 nm": 3.8}, "mean_interband_ε2_from_800_to_2500_nm": 40}, "structure": {"cell": {"a": 3.097, "c": 6.037}, "sites": [["Ti", "1a", 0, 0, 0], ["Mn", "1b", 0, 0, 0.5], ["Rh", "2h", 0.5, 0.5, 0.2416]], "relaxed_in": "r²SCAN", "starting_structure": "a calculated one from the Open Quantum Materials Database"}, "ground_state": {"method": "r²SCAN", "program": "dft", "energy_above_hull_meV_per_atom": 7, "magnetic_order": "antiferromagnetic", "kind_of_order_is_decided_in_this_method": false}, "notes_on_the_results": {"notes": ["The free electrons' plasma energy is 2.28 eV (2.5 across c and 1.9 along c). The plasmon is given for light polarised across c, where the crystal conducts best. That polarisation's ε₁ first rises through zero at 0.41 eV, but with an ε₂ of 51 that is too damped to count as a plasmon. The lowest zero that is sharp, or has little loss, is the plasmon at 9.93 eV.", "Up to 8 eV, the mean ε₂ of the transitions between bands has a local peak of 54 at 1.0 eV. For light polarised across c, the ε₂ of the transitions between bands is already over 1 at 0.3 eV, the lowest energy that is looked at, so no onset is given. A clear window, in which it stays under 1 just above the plasmon, is looked for only where the plasmon lies under 5 eV.", "At 633 nm, depending on the polarisation, it reflects 54% across c and 50% along c, a contrast of 4 points.", "The absorption of a small sphere of it in water has no strong, clear peak between 0.5 and 5 eV, but rises to 45 μm² per μm³ by 5 eV. The sphere's plasmon needs ε₁ near −3.5 and a small ε₂.", "From 0.3 eV, the lowest energy that is looked at, to 0.41 eV, ε₁ is negative for one polarisation and positive for another. But to count as hyperbolic it has to be larger in size than ε₂ in both, and no such range is 0.05 eV wide. Within that stretch it comes nearest at 0.31 eV, where ε is −24 + 75i across c and 12 + 36i along c.", "The remaining notes are on the crystal's structure and ground state.", "The crystal lies 7 meV per atom above another structure of this formula, one from the Materials Project in space group Fm-3m.", "The magnetic order is undecided, since the lowest states are too close to rank with confidence."]}, "run_times": {"this_property": ["r²SCAN single point with independent-particle optics (8 atoms, 1,800 k-points, 900-point k-mesh for the optics, 139 bands, k·p interpolation between the k-points, spin-polarised): 92 s on 16 vCPUs (AMD EPYC)."]}}